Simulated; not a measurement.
{"formula": "Sc5PtCu2", "space_group": "I4/mcm", "property": "plasma frequency and Fermi velocity", "method": {"name": "r²SCAN", "program": "The DFT code and BoltzTraP2 26.3.1", "known_error": "In our tests on 28 metals, its plasma frequencies missed the measured ones by 13% in the median and were mostly too high, most of all in the magnets Fe and FeSn, at 1.7 and 2.6 times the measured."}, "notes": ["BoltzTraP2 interpolated the bands from 1221 irreducible k-points. The sums over the Fermi surface are at 300 K, without spin–orbit coupling. The plasma frequency is Drude's, unscreened. All electrons are taken to have one mean free path λ, which isn't calculated. Correlations that make electrons heavier are left out."], "values": {"plasma_frequency_eV": 2.15, "rms_fermi_velocity_1e5_m_per_s": 1.78, "resistivity_times_mean_free_path_1e-16_ohm_m2": 20.8, "lowest_plasma_frequency_eV": 1.42, "highest_plasma_frequency_eV": 2.43, "resistivity_times_mean_free_path_along_best_axis_1e-16_ohm_m2": 16.6, "resistivity_times_mean_free_path_along_worst_axis_1e-16_ohm_m2": 41.8}, "structure": {"cell": {"a": 6.618, "c": 14.178}, "sites": [["Sc", "4c", 0, 0, 0], ["Sc", "16l", 0.1727, 0.6727, 0.1507], ["Pt", "4a", 0, 0, 0.25], ["Cu", "8h", 0.375, 0.875, 0]], "relaxed_in": "r²SCAN", "starting_structure": "a calculated one from the Alexandria database"}, "ground_state": {"method": "r²SCAN", "program": "dft", "energy_above_hull_meV_per_atom": 42, "magnetic_order": "none"}, "notes_on_the_results": {"notes": ["The plasma frequency is 2.43 eV in the ab plane and 1.42 along c, with a root mean square of 2.15. On their own k-mesh, these sums have 1.08 states per eV and atom at the Fermi level.", "The resistivity times λ is 16.6 × 10⁻¹⁶ Ω m² in the ab plane and 41.8 along c, with a harmonic mean of 20.8."]}, "run_times": {"this_property": ["r²SCAN single point with band energies, 10 runs (16 atoms, 147 k-points): from 13 s (bands at 30 k-points) to 70 s (bands at 320 k-points) on 16 vCPUs, summing to 7.4 min.", "BoltzTraP2, band interpolation and Boltzmann transport, 5 runs (16 atoms, 11 bands): from 3 s (30 irreducible k-points) to 13 s (1,221 irreducible k-points) on 4 vCPUs (AMD EPYC), summing to 27 s.", "Together these used 2.0 vCPU-hours."]}}